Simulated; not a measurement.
{"formula": "ZnBe2Se3", "space_group": "Cc", "property": "surface energy and band edges", "of": {"face": "(0 1 0)", "termination": "ZnBeSe, with Se at 0.13 Å beneath it as cut"}, "method": {"name": "r²SCAN on a slab, with HSE06 for the band edges that are marked so", "program": "dft", "known_error": "In our tests on ten faces, ionisation energies were on average 0.4 eV off in HSE06 and 0.8 in r²SCAN, and up to 1.1 and 1.7 too low (MgO), and seven faces' affinities 0.3 and 0.4 eV off on average, and up to 0.9 and 1.2; the surface energy is untested."}, "notes": ["The band edges are the crystal's own, and leave out the face's states in the gap.", "The cut breaks 5.0 Be–Se (2.26 Å) and 5.0 Zn–Se (2.44 Å) bonds per nm², for the two new faces together.", "The slab is bare and stoichiometric. A learned potential (PET-OMat) chose its cut and starting positions, from which r²SCAN relaxed it, with its middle held. A reconstruction may have been missed.", "The remaining notes are on the crystal's structure and ground state.", "The gap in r²SCAN is typically 20 to 30% too narrow, by our tests."], "values": {"surface_energy_J_per_m2": 0.5, "ionisation_energy_eV": 6.02, "electron_affinity_eV": 2.9, "ionisation_energy_hse06_eV": 6.31, "electron_affinity_hse06_eV": 2.78, "gap_at_face_eV": 2.9, "empty_surface_states_below_conduction_bottom_eV": 0.22, "tensile_surface_stress_averaged_over_directions_N_per_m": 0.2, "outer_atoms_move_out_from_slab_middle_A": {"Zn": -0.42, "Be": -0.48, "Se": 0.1}}, "structure": {"cell": {"a": 6.517, "b": 11.322, "c": 6.505, "beta": 109.1}, "sites": [["Zn", "4a", 0, 0.0863, 0], ["Be", "4a", -0.0002, 0.4167, 0.0014], ["Be", "4a", 0.002, 0.2543, 0.502], ["Se", "4a", 0.1047, 0.4183, 0.3682], ["Se", "4a", 0.1349, 0.2621, 0.8701], ["Se", "4a", 0.1394, 0.0951, 0.3934]], "relaxed_in": "r²SCAN", "starting_structure": "a calculated one from the Alexandria database", "slab": {"atoms": 36, "thickness_A": 17.0, "surface_cell": {"a": 6.5, "b": 6.52, "gamma": 109.1}}}, "ground_state": {"method": "r²SCAN", "program": "dft", "energy_above_hull_meV_per_atom": 14, "magnetic_order": "none"}, "run_times": {"this_property": ["The learned potential PET-OMat, first guess at the structure, which DFT may not use (12 atoms): 7 s on 4 vCPUs (AMD EPYC).", "The learned potential PET-OMat, screening and relaxations of candidate slabs, 3 runs (at most 128 atoms): from 36 s (1 face) to 4.7 min (14 faces) on 16 vCPUs (AMD EPYC), summing to 5.9 min.", "r²SCAN relaxation in a fixed cell, 2 runs (cell with vacuum, 4 steps): 24 s (24 atoms, 9 k-points) and 2.6 min (72 atoms, 3 k-points) on 4 vCPUs.", "r²SCAN relaxation in a fixed cell (72 atoms, 4 k-points, cell with vacuum, 4 steps): 38 s on 16 vCPUs (AMD EPYC).", "r²SCAN single point, 5 runs: from 16 s (12 atoms, 80 k-points) to 3.1 min (72 atoms, 8 k-points, cell with vacuum) on 4 vCPUs, summing to 5.3 min.", "r²SCAN single point (72 atoms, 4 k-points, cell with vacuum): 56 s on 16 vCPUs (AMD EPYC).", "r²SCAN relaxation in a fixed cell, 3 runs (cell with vacuum, 4 steps): from 19 s (36 atoms, 9 k-points) to 70 s (108 atoms, 4 k-points) on 16 vCPUs (AMD EPYC), summing to 2.4 min.", "r²SCAN single point, 7 runs (cell with vacuum): from 17 s (72 atoms, 2 k-points) to 1.8 min (108 atoms, 8 k-points) on 16 vCPUs (AMD EPYC), summing to 6.3 min.", "r²SCAN single point (24 atoms, 4 k-points, cell with vacuum): 15 s on 4 vCPUs (AMD EPYC).", "r²SCAN single point with band energies, 3 runs (cell with vacuum): from 42 s (36 atoms, 16 k-points, bands at 20 k-points) to 3.5 min (108 atoms, 8 k-points, bands at 11 k-points) on 16 vCPUs (AMD EPYC), summing to 7.1 min.", "r²SCAN single point with band energies, 2 runs (12 atoms, bands at 1 k-point): 7 s (3×3×3 k-mesh) and 10 s (36 k-points) on 4 vCPUs (AMD EPYC).", "HSE06 single point with band energies (12 atoms, 3×3×3 k-mesh, bands at 3 k-points): 19 s on 16 vCPUs (AMD EPYC).", "HSE06 single point, 3 runs (cell with vacuum): from 17 s (24 atoms, 4 k-points) to 3.1 min (72 atoms, 4 k-points) on 16 vCPUs (AMD EPYC), summing to 4.9 min.", "Together these used 8.2 vCPU-hours.", "These runs were for 3 cuts of its faces together."]}}